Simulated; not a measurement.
{"what": "Modifying a surface, as before an etch: added HF, on bare anatase TiO₂(101)", "coverage": "4 HF molecules in the cell, which is 3.4 per nm², or 2/3 for each (1×1) cell of the unreconstructed face", "series": "The coverage changes, through 1, 2, 3, 4, 6 and 9 in the cell.", "method": "Plane-wave PAW DFT in our DFT code, with a smooth cutoff centred on 570 eV, a Γ-centred 2×2 mesh, a dipole correction, and Gaussian smearing of 0.02 eV, extrapolated to zero. Slabs and gases were relaxed in r²SCAN+rVV10. RPBE, rev-vdW-DF2 and HSE06 are single points on the r²SCAN+rVV10 structures and lattice, and of those only rev-vdW-DF2 has dispersion. The cell keeps the untreated lattice, so a modified layer can be strained. Energies have no zero-point, thermal or spin–orbit terms, and none is a barrier. Each slab's energy had a search for lower electronic states, spin-polarised ones included (a lighter one in HSE06). Each gas is the lowest of a few shapes, in each functional's own lowest spin, which needn't be the measured ground state.", "starting_surface": "Ti₄₈O₉₆, over 116.0 Å². The slab was cut from the bulk crystal, with 4 corrugated layers, of which the lowest is held. Its back is bare and relaxed.", "search": "Basin hopping with short anneals, on the learned potentials PET-MAD-XS and PET-MAD-S (1.6), which have no spin, tried 9,266 structures, with the added atoms on the surface, in its bonds and beneath it. The lowest structures with other added elements were also tried here, first on a learned potential. The surface's own atoms could move, but none was added or lost. A structure didn't count if a molecule had come off (but for a hydride that hydrogen bonds hold), if two like added atoms had bonded, if one lay among the held atoms, or if it stood over 6 Å above the starting top. DFT calculated 16 of them and relaxed 12, with PET-MAD-S choosing the optimiser's steps. The lowest in this cell needn't be the real surface's form, nor one that it can reach.", "known_errors": "This surface's values haven't been checked against measurements. On elemental metals, r²SCAN+rVV10 overbound 14 measured adatoms by a mean 12% of their bonds (0.41 eV), and RPBE erred by 5%. Against nine measured enthalpies of reactions among main-group gases, the bare electronic energies were off by a mean 2% (0.16 eV) in r²SCAN+rVV10, 8% in RPBE, 5% in rev-vdW-DF2 and 2% in HSE06. Against four of tungsten's fluorides, which also lack spin–orbit coupling, r²SCAN+rVV10 overbound by a mean 7% (0.9 eV). Removal energies haven't been checked against measurements, and aren't etch rates. They can jump by several eV between coverages, with how well the hole heals. Of about 1,600 whose remaining atoms another calculation also reached, a fifth were over 10% lower with the rest in its lowest known form. RPBE's removal energies can be far below the others'. In one test each on Si, TiN and HfO₂, relaxing the slabs in RPBE at its own volume raised them by 1, 5 and 19% (up to 0.65 eV), which closed under a fifth of that difference. A second search, twice as hard and from another seed, ended over 0.05 eV a cell above or below the first in 3 of 78 plain overlayers, and in 33 of 76 rebuilt layers. Those 33 differed by a median 3% of the mean reaction energy (0.04 eV), and four by over 10%. On the same structures and one k-point, VASP differed from our DFT code by a mean 0.7% in both 173 reaction energies (0.01 eV) and 100 removal energies (0.03 eV). Lower structures can still have been missed. A rebuilt layer's shift of levels depends on the structure that its search ended in, which all the methods share. In 76 such layers a second search moved it by a mean 22% (0.24 eV) in r²SCAN+rVV10, and by up to 2 eV, with a change of sign. It moved 78 plain overlayers' shifts by a mean 4%, and seven of those by 0.05 to 0.5 eV.", "lowest_structure_in_r²SCAN+rVV10": "Back bonds broken in the cell: 2. Added atoms that lie beneath a neighbour, other than H on N, O or a halogen: 0. Still whole: 0 of the 4 HF. New bonds among the surface's own atoms: 1 Ti–O. A structure with no broken back bond, and no added atom beneath a neighbour, is within 0.01 eV for each added atom, which is too near to rank. Formed, and still on the surface: 1 H₂O (1 bonded to an atom of the surface).", "reaction_energies_eV (negative is downhill)": [{"reaction": "HF(g) → HF(surface, split or whole)", "mean_from_the_starting_surface": {"r²SCAN+rVV10": -1.37, "RPBE": -0.78, "rev-vdW-DF2": -1.16, "HSE06": -1.13}, "methods_on_its_sign": "they agree", "mean_from_3_to_4_in_the_cell": {"r²SCAN+rVV10": -1.4, "RPBE": -0.89, "rev-vdW-DF2": -1.23, "HSE06": -1.1}}], "taking_off_an_atom": {"about": "The energy to take one atom of the surface into the gas, alone or with ligands from within 5 Å. PET-MAD-S ranked up to 12 unlike atoms that have enough within that reach, mostly with only their own and the nearest others, and DFT relaxed what the easiest of those left behind. That had no further search, so each value is an upper bound on its reaction's energy in this cell. A lone atom was taken from a modified site. Bonds and moves are net changes, since a like atom can drop into the hole. Only these products were tried.", "from_this_surface": [{"leaves_as": "TiF₄(g)", "its_unpaired_electrons_in_r²SCAN+rVV10": 0, "energy_eV": {"r²SCAN+rVV10": 5.29, "RPBE": 2.14, "rev-vdW-DF2": 4.27, "HSE06": 4.36}, "methods_on_the_sign": "they agree", "bonds_cut": {"Ti–O": 6, "Ti–F": 5}, "its_ligands": "It had none of its 4 ligands, and took 4 from other atoms.", "atoms_tried": 1, "largest_move_of_the_rest_Å": 0.91}, {"leaves_as": "H₂O(g)", "its_unpaired_electrons_in_r²SCAN+rVV10": 0, "energy_eV": {"r²SCAN+rVV10": 1.16, "RPBE": 0.53, "rev-vdW-DF2": 1.0, "HSE06": 0.86}, "methods_on_the_sign": "they agree", "bonds_cut": {"Ti–O": 1}, "its_ligands": "It had 2 of its 2 ligands already.", "atoms_tried": 12, "largest_move_of_the_rest_Å": 0.16}]}, "the_modified_layer": {"about": "All in r²SCAN+rVV10, as means over each group. For the surface's own atoms, two numbers are the values before and after the modification. Bonds are judged by distance. A back bond joins two of the starting surface's atoms, other than H and terminal groups, and counts as broken once it's 25% longer or another atom has gone into it. ICOHP (more negative for a stronger covalent bond, and not a bond energy) and the bond order ICOBI come from our DFT code's own, still provisional projection, and compare only between bonds of the same elements. Bader's charges are left out where their basins are in doubt. Löwdin's depend on the projection, and show only trends.", "added_atoms": [{"atoms": "3 F, bonded to 1 Ti", "height_over_those_Å": 1.72, "Bader_charge_e": -0.63, "Löwdin_charge_e": -0.43, "F–Ti": {"length_Å": 1.787, "ICOHP_eV": -5.87, "ICOBI": 0.86}}, {"atoms": "1 F, bonded to 2 Ti", "height_over_those_Å": 1.16, "Bader_charge_e": -0.72, "Löwdin_charge_e": -0.48, "F–Ti": {"length_Å": 1.999, "range_Å": [1.96, 2.03], "ICOHP_eV": -3.17, "ICOBI": 0.38}}, {"atoms": "4 H, bonded to 1 O", "height_over_those_Å": 0.49, "Bader_charge_e": 0.63, "Löwdin_charge_e": 0.44, "H–O": {"length_Å": 0.966, "ICOHP_eV": -9.26, "ICOBI": 0.77}}], "lowest_and_highest_added_atom_over_the_starting_top_Å": [0.05, 1.31], "mean_distance_to_the_nearest_like_added_atom_Å": {"F": 3.09, "H": 3.31}, "the_surface's_atoms": [{"atoms": "2 O, bonded to 1 H of the added atoms", "rise_Å": 0.07, "Bader_charge_e": [-1.04, -1.22], "change_of_Löwdin_charge_e": -0.13, "back_bonds_an_atom": {"before": 2.0, "kept": 2.0}, "kept_back_bonds": {"to": "Ti", "length_Å": [1.829, 1.993], "ICOHP_eV": [-5.92, -3.72], "ICOBI": [0.99, 0.519]}}, {"atoms": "1 O, bonded to 2 H of the added atoms", "rise_Å": 1.17, "Bader_charge_e": [-1.04, -1.2], "change_of_Löwdin_charge_e": -0.07, "back_bonds_an_atom": {"before": 2.0, "kept": 0.0, "broken": 2.0, "new": {"Ti": 1.0}}}, {"atoms": "3 Ti, bonded to 1 F of the added atoms", "rise_Å": 0.14, "Bader_charge_e": [2.31, 2.4], "change_of_Löwdin_charge_e": 0.07, "back_bonds_an_atom": {"before": 5.3, "kept": 5.0, "broken": 0.3}, "kept_back_bonds": {"to": "O", "length_Å": [1.941, 1.965], "ICOHP_eV": [-4.44, -4.03], "ICOBI": [0.679, 0.592]}}, {"atoms": "1 Ti, bonded to 2 F of the added atoms", "rise_Å": 0.24, "Bader_charge_e": [2.29, 2.42], "change_of_Löwdin_charge_e": 0.1, "back_bonds_an_atom": {"before": 5.0, "kept": 4.0, "broken": 1.0}, "kept_back_bonds": {"to": "O", "length_Å": [1.935, 1.949], "ICOHP_eV": [-4.47, -4.13], "ICOBI": [0.684, 0.612]}}], "broken_back_bonds_in_the_cell": 2}, "levels_eV": {"about": "The edges are the highest filled and lowest empty levels on the mesh, from the vacuum over the top face. The whole slab's are often states of its untreated back. They are a thin slab's, which may be surface states, and aren't the bulk's ionisation energy or electron affinity.", "edges": {"r²SCAN+rVV10": {"before": {"whole_slab": [-7.74, -5.0]}, "after": {"whole_slab": [-7.84, -5.11]}}, "HSE06": {"before": {"whole_slab": [-8.47, -4.59]}, "after": {"whole_slab": [-8.62, -4.76]}}}, "rise_of_the_vacuum_level_over_the_held_atoms'_potential": {"r²SCAN+rVV10": 0.15, "RPBE": 0.15, "rev-vdW-DF2": 0.11, "HSE06": 0.21}}, "other_structures": {"others_that_r²SCAN+rVV10_relaxed_to_within_0.01_to_0.2_eV_a_cell": 4, "some_with_other_sites_or_bonds (which needn't be the next lowest)": [{"r²SCAN+rVV10_energy_above_this_one_eV_a_cell": 0.0, "added_atoms": "4 F bonded to 1 Ti; 4 H bonded to 1 O. Broken bonds of the surface's own: 0."}]}, "structure": {"about": "Relaxed in r²SCAN+rVV10, in Cartesian Å, and without its 102 deepest atoms.", "cell": [[11.325, 0.0, 0.0], [0.0, 10.247, 0.0], [0.0, 0.0, 32.0]], "added": ["H 2.70 9.71 16.11", "H 1.18 9.52 15.97", "F 7.58 5.65 15.95", "F 9.37 0.46 15.91", "F 5.69 0.50 15.89", "H 9.12 3.09 15.78", "H 7.56 8.33 15.76", "F 5.69 2.86 14.85"], "others": ["O 1.87 10.19 15.97", "O 9.39 2.85 14.88", "O 1.87 2.75 14.86", "O 7.54 8.02 14.85", "O 0.06 7.92 14.75", "O 3.72 7.92 14.75", "Ti 7.53 6.12 14.23", "Ti 9.44 0.97 14.19", "O 1.89 5.74 14.17", "Ti 5.66 0.95 14.16", "Ti 1.88 1.11 14.08", "O 5.61 5.80 14.08", "O 9.48 5.79 14.07", "O 0.02 0.60 14.06", "O 3.75 0.62 14.05", "O 7.55 0.68 13.93", "Ti 3.75 6.29 13.93", "Ti 0.03 6.29 13.92", "O 3.77 4.29 13.43", "Ti 1.88 3.87 13.41", "O 7.54 4.36 13.41", "O 0.01 4.30 13.40", "O 9.44 9.45 13.33", "O 5.65 9.47 13.33", "Ti 3.73 9.05 13.27", "Ti 0.03 9.05 13.27", "Ti 9.46 3.99 13.25", "Ti 5.63 3.97 13.23", "O 1.88 9.42 13.22", "Ti 7.56 9.09 13.18", "O 9.50 2.15 12.56", "O 5.62 2.14 12.54", "O 7.55 7.25 12.54", "O 1.88 2.07 12.50", "O 3.73 7.17 12.39", "O 0.03 7.18 12.39", "O 5.65 4.32 11.38", "O 9.43 4.32 11.38", "O 1.90 4.29 11.37", "O 7.54 9.42 11.33", "O 3.80 9.38 11.29", "O 11.29 9.38 11.29"]}, "run_times": ["r²SCAN+rVV10 relaxation of the starting surface in our DFT code, with other functionals' single points (144 atoms): 764 s on 16 vCPUs (AMD EPYC).", "r²SCAN+rVV10 relaxations of a gas in our DFT code, with other functionals' single points, 3 runs (2 to 5 atoms): 167 to 1,851 s each on 8 vCPUs (AMD EPYC).", "relaxations with the treatment undone, on the learned potential PET-MAD-S (1.6): 39 s on 16 vCPUs (AMD EPYC).", "HSE06 single points in our DFT code, from r²SCAN+rVV10's states (144 atoms): 64 s on one H100.", "basin hopping on the learned potentials PET-MAD-XS and PET-MAD-S (1.6), 2 runs (152 atoms): 4,536 to 5,841 s each on 16 vCPUs (AMD EPYC).", "r²SCAN+rVV10 relaxations of a coverage's candidates in our DFT code, with other functionals' single points (152 atoms): 2,837 s on 16 vCPUs (AMD EPYC).", "relaxations with a learned potential, and not DFT (152 atoms): 2 s on one shared H100.", "r²SCAN+rVV10 relaxations of the surfaces that products leave behind, in our DFT code, with other functionals' single points (149 atoms): 1,521 s on 16 vCPUs (AMD EPYC).", "HSE06 single points in our DFT code, from r²SCAN+rVV10's states (152 atoms): 129 s on one H200."]}